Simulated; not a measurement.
{"title": "First ligand exchange, on amorphous InGaZnO₄ with 6.9 OH per nm²: ZrCl₄ binds at O–H and loses Cl as HCl", "sort": "first ligand exchange", "process": "Steps of this sort occur in a precursor's half-cycle of atomic layer deposition. These molecules and this surface are one of many combinations that were calculated for comparison, and need not be a working process.", "equation": "O–H* + ZrCl₄ → O–ZrCl₃* + HCl", "notation": "A star marks what is bound to the surface.", "surface": "amorphous InGaZnO₄ with 6.9 OH per nm²", "molecules": ["ZrCl₄, zirconium tetrachloride", "HCl, hydrogen chloride"], "series": [{"series": "on several surfaces: ZrCl₄ binds at X–H and loses Cl as HCl", "what_changes": "the surface", "here": "amorphous InGaZnO₄ with 6.9 OH per nm²"}, {"series": "on amorphous InGaZnO₄ with 6.9 OH per nm²: MCl₄ binds at O–H and loses Cl as HCl", "what_changes": "the central atom M", "here": "Zr"}, {"series": "on amorphous InGaZnO₄ with 6.9 OH per nm²: ZrL₄ binds at O–H and loses L as HL", "what_changes": "the ligand L", "here": "Cl"}, {"series": "on amorphous InGaZnO₄ with 6.9 OH per nm²: ZrCl₄ loses one Cl after another, the first as it arrives from the gas", "what_changes": "the number of ligands already lost", "here": 0}], "method": {"slab": "The slab was cut from a glass that the learned potential PET-MAD-S 1.6 quenched from the melt, and that r²SCAN+rVV10 relaxed to zero stress. Its lower part is held, and carries three split water molecules. That potential placed the water, and annealed the slab, and r²SCAN+rVV10 then chose among several forms. This is one patch of 1.2 nm² of one glass, whose sites differ from each other and from other patches'. For this record DFT relaxed all but the 49 held atoms of the slab's 105 (Ga₁₂In₁₂Zn₁₂H₁₄O₅₅), in a periodic cell of 10.83 by 10.76 Å at 88° (1.16 nm²) that is 27.5 Å high. Any DFT that went into making the slab beforehand, as for its lattice constants, was done in our DFT code, another plane-wave PAW code.", "dft": "Plane-wave PAW DFT in VASP 6.6.1, with a cutoff of 500 eV, the Γ point alone, Gaussian smearing of 0.01 eV and a dipole correction. Each gas is one molecule in a box, at the same cutoff. The PAW datasets are VASP's Cl_h, Ga_d, H_GW, In_d, O_GW_new, Zn_GW and Zr_sv_GW, whose projectors are applied in real space on slabs. Structures were converged on r²SCAN+rVV10's own forces, to 0.03 eV/Å unless a doubt says otherwise, by our optimiser, in which a learned potential only chooses the next point. Each energy is then a single point from a fresh start, with its total moment held at a whole number. Where a closed shell on a slab had orbitals that polarise easily, or a narrow gap, a start with opposed moments was tried too, and a triplet if that won, if the gap was narrow or, in r²SCAN+rVV10, if one atom had filled and empty levels close together. A molecule with a small gap was tried at other total moments. Other methods began from r²SCAN+rVV10's moments, and on a slab kept an open shell's total. The lowest state is given, and that search can miss a lower one. The values in HSE06-D3(BJ), rev-vdW-DF2 and RPBE are such single points on r²SCAN+rVV10's structures, and not those methods' own minima or saddles. RPBE has no dispersion term, so can put a state that dispersion binds, as it does a large adsorbed molecule, far too high. Short launches in RPBE start each run, seed its spins, and print the charges of r²SCAN+rVV10's orbitals, which they then hold still. Their energies and forces, of which VASP can warn, aren't used.", "search": "Paths were searched with the potential PET-MAD (PET-MAD-S 1.6, learned from r²SCAN without spin), with D3(BJ) added. From 32 choices of reacting atoms it relaxed 224 poses with the bonds half made, tried to climb from 33 of them to saddles, and drove the bonds from 20 other starts, and found 13 paths, repeats included. The choices were of these sorts: at an OH bonded to one Ga, with that group's own hydrogen; at an OH bonded to two Zn, with that group's own hydrogen; at an OH bonded to one Ga and one In, with that group's own hydrogen; at an OH bonded to one Ga, with the proton of a neighbour, an OH bonded to one Ga; at an OH bonded to two Zn, with the proton of a neighbour, an OH bonded to one In and one Zn; at an OH bonded to one Ga, with the proton of a neighbour, an OH bonded to two Zn; at an OH bonded to one Ga and one In, with the proton of a neighbour, an OH bonded to one Ga and one In; at an OH bonded to one Ga and one In, with that group's own hydrogen, from a start that also touches an OH bonded to two Zn; and 3 more. A second learned potential made 188 further searches for saddles and relaxed 200 poses of the adsorbed gas. 8 of the lowest paths were then tried in DFT. The record gives one that runs downhill from the gas if there is one, and otherwise the lowest, preferring those without side reactions. Each saddle has a negative curvature in DFT, and was followed down on both sides. A lower path, or another reaction altogether, may exist. Any barrier between the gas and the path's start wasn't searched for in DFT.", "zero_point_terms": "They are harmonic, from the vibrations of 12 atoms at and around the reacting bonds, with all the others held. Each is for r²SCAN+rVV10's own states, and needn't suit a method whose value is between others. DFT's are from central differences of 0.03 Å, which soften the turning of an X–H, so that a free H₂'s or HF's reads up to about 200i cm⁻¹. "}, "known_errors": ["This sort of step missed our check against measurements. Against 4 measured apparent activation energies, of silanes with silica's OH and of water with Al–CH₃, with zero-point terms added, r²SCAN+rVV10 was off by 0.27 eV on average (31% of their mean size), and too low in 2. On the same structures the error was 0.26 eV (30%) in HSE06-D3(BJ), 0.28 eV (33%) in rev-vdW-DF2, 0.48 eV (56%) in RPBE. Of 5 differences over 0.3 eV between those cases, r²SCAN+rVV10 had the right sign in 3, and was off by 0.45 eV (55%) on average. One reference was measured in supercritical CO₂, and one is our slope through two measured rates. No barrier of a metal precursor, or on a nitride, was checked. As a rough test of energies, one molecule's ligand exchanges in r²SCAN+rVV10 released this share of a whole cycle's measured heat, which includes the film's condensation: 72% for Al₂O₃. These checks, and any counts of repeated searches, are from calculations in our DFT code, another code. On our DFT code's structures for 81 cases, VASP's barriers and energies differed from that code's by a mean 0.016 eV in r²SCAN+rVV10 (1.4% of their mean size), by 0.009 eV or less in HSE06-D3(BJ) and RPBE (under 1%), and by 0.031 eV in rev-vdW-DF2 (3%). In the 38 quickest of 64 cases that were repeated whole, r²SCAN+rVV10's values differed by a median 0.013 eV (1%). But three of those searches ended with another path or site, and had values up to fourfold, or 1.5 eV, apart.", "In 97 random steps of this kind, searched with one potential, a second search with twice the tries found a path more than 0.1 eV lower, or one with no barrier, in 16, where barriers averaged 0.9 eV. Three slower ones hadn't ended, and neither search can find a mechanism that wasn't among its routes.", "In our DFT code, a finer k-mesh moved barriers and reaction energies by under 0.01 eV on average (under 1%), and by 0.17 eV at most.", "Energies are electronic ones, extrapolated to no smearing, with no zero-point, thermal or entropy terms and no spin–orbit coupling. They hold for this slab and coverage, and the slab's size wasn't varied for this case."], "doubts": ["Some of these results are doubtful; see the notes after them."], "reacting_bonds": {"site_and_mechanism": "at an OH bonded to two Zn, with that group's own hydrogen", "bonds_to_form": ["H95–Cl107", "Zr106–O94"], "bonds_to_break": ["O94–H95"], "bonds_free_to_break_or_stay": ["Zr106–Cl107"]}, "outcome": "One saddle was found on the path. The path's largest rise is from the adsorbed complex to the products apart.", "values": [{"quantity": "barrier", "definition": "The energy of the saddle less that of the adsorbed complex. The path itself starts 0.53 eV above the latter, and no barrier between those two was calculated.", "eV": {"r²SCAN+rVV10": 1.36, "HSE06-D3(BJ)": 1.44, "rev-vdW-DF2": 1.28, "RPBE": 0.97}, "agreement": "The slab's 3 methods with dispersion span 0.16 eV, or 12% of r²SCAN+rVV10's value.", "zero_point_term_to_add_eV": {"r²SCAN+rVV10": -0.15}}, {"quantity": "saddle's energy from the gas", "definition": "The energy of the saddle less that of the reactants apart. It's negative where the saddle lies below the gas's level.", "eV": {"r²SCAN+rVV10": -1.6, "HSE06-D3(BJ)": -1.71, "rev-vdW-DF2": -1.33, "RPBE": 0.01}, "agreement": "The slab's 3 methods with dispersion agree on the sign, and span 0.38 eV, or 24% of r²SCAN+rVV10's value.", "zero_point_term_to_add_eV": {"r²SCAN+rVV10": -0.11}}, {"quantity": "reverse barrier", "definition": "The energy of the saddle less that of the path's end.", "eV": {"r²SCAN+rVV10": 0.07, "HSE06-D3(BJ)": 0.1, "rev-vdW-DF2": 0.1, "RPBE": 0.17}, "agreement": "The slab's 3 methods with dispersion span 0.03 eV.", "zero_point_term_to_add_eV": {"r²SCAN+rVV10": -0.06}}, {"quantity": "largest rise", "definition": "Each method's own largest rise from one state to a later one, between the reactants and the products, among the states that it calculated. In r²SCAN+rVV10 it's from the adsorbed complex to the products apart.", "eV": {"r²SCAN+rVV10": 1.63, "HSE06-D3(BJ)": 1.67, "rev-vdW-DF2": 1.49, "RPBE": 0.97}, "agreement": "The slab's 3 methods with dispersion span 0.18 eV, or 11% of r²SCAN+rVV10's value.", "zero_point_term_to_add_eV": {"r²SCAN+rVV10": -0.15}}, {"quantity": "adsorption energy", "definition": "The energy of the adsorbed complex less that of the reactants apart. It's negative where the gas binds. The value includes a change of the surface's own, in which O61–H99 and Zn75–O100 parted. Places near the reacting sites were searched, and DFT also began from the lowest pose of a separate search over the whole face.", "eV": {"r²SCAN+rVV10": -2.96, "HSE06-D3(BJ)": -3.15, "rev-vdW-DF2": -2.6, "RPBE": -0.96}, "agreement": "The slab's 3 methods with dispersion agree on the sign, and span 0.55 eV, or 19% of r²SCAN+rVV10's value. RPBE, without dispersion, has the same sign as r²SCAN+rVV10.", "zero_point_term_to_add_eV": {"r²SCAN+rVV10": 0.04}}, {"quantity": "reaction energy", "definition": "The energy of the products apart less that of the reactants apart. It's negative where the step releases energy. The surface after was relaxed from this path's end, and may not be in its lowest form.", "eV": {"r²SCAN+rVV10": -1.33, "HSE06-D3(BJ)": -1.49, "rev-vdW-DF2": -1.11, "RPBE": -0.23}, "agreement": "The slab's 3 methods with dispersion agree on the sign, and span 0.38 eV, or 29% of r²SCAN+rVV10's value. RPBE, without dispersion, has the same sign as r²SCAN+rVV10.", "zero_point_term_to_add_eV": {"r²SCAN+rVV10": -0.1}}, {"quantity": "reaction energy to the lowest product found", "definition": "The same equation's energy, to the lowest product of a separate search over sites and conformers, which a learned potential proposed and DFT relaxed. No path to that product was calculated. This case's series take this value. Its route or site, before it relaxed: at an OH bonded to two Zn, with the proton of a neighbour, an OH bonded to one In and one Zn. In it O94 is bonded to Zr106, Zn62 and Zn73; H95 is bonded to O100; O100 is bonded to H95, Zr106 and In63; Zr106 is bonded to O94, O100, Cl107, Cl110 and Cl109.", "eV": {"r²SCAN+rVV10": -1.39, "HSE06-D3(BJ)": -1.54, "rev-vdW-DF2": -1.19, "RPBE": -0.31}, "agreement": "The slab's 3 methods with dispersion agree on the sign, and span 0.35 eV, or 25% of r²SCAN+rVV10's value. RPBE, without dispersion, has the same sign as r²SCAN+rVV10."}, {"quantity": "reaction energy before anything leaves", "definition": "The energy of the path's end less that of the reactants apart.", "eV": {"r²SCAN+rVV10": -1.66, "HSE06-D3(BJ)": -1.81, "rev-vdW-DF2": -1.42, "RPBE": -0.16}, "agreement": "The slab's 3 methods with dispersion agree on the sign, and span 0.39 eV, or 23% of r²SCAN+rVV10's value. RPBE, without dispersion, has the same sign as r²SCAN+rVV10.", "zero_point_term_to_add_eV": {"r²SCAN+rVV10": -0.05}}, {"quantity": "desorption energy of what leaves", "definition": "The energy of the products apart less that of the path's end. It includes the surface's relaxation afterwards, and no barrier to it was searched for.", "eV": {"r²SCAN+rVV10": 0.34, "HSE06-D3(BJ)": 0.33, "rev-vdW-DF2": 0.31, "RPBE": -0.08}, "agreement": "The slab's 3 methods with dispersion agree on the sign, and span 0.03 eV, or 9% of r²SCAN+rVV10's value. RPBE, without dispersion, has the opposite sign to r²SCAN+rVV10.", "zero_point_term_to_add_eV": {"r²SCAN+rVV10": -0.05}}], "rate_constants": {"about": "log₁₀ of rates in s⁻¹ over one saddle at one site, by harmonic transition-state theory. Each takes its method's energies, and r²SCAN+rVV10's quantum vibrations of the atoms that the zero-point terms cover, with those under 50 cm⁻¹ raised to that. The spread is that of the methods with dispersion. It isn't the whole error, since tunnelling, other paths, anharmonic motion and the other atoms' entropy are left out. None is given where a barrier is too low for the theory, or from a molecule that the method binds by under 3kT. They haven't been checked against measurements, and aren't rates of growth or etching.", "tables": [{"of": "From the adsorbed complex over the saddle. The molecule can desorb instead, so this doesn't rank gases by how readily they react. The products lie above this saddle, so the whole step can be far slower.", "rates": [{"celsius": 100, "log10_per_second": {"r²SCAN+rVV10": -3.3, "HSE06-D3(BJ)": -4.4, "rev-vdW-DF2": -2.1, "RPBE": 1.9}, "spread_in_decades": 2.3}, {"celsius": 200, "log10_per_second": {"r²SCAN+rVV10": 0.2, "HSE06-D3(BJ)": -0.7, "rev-vdW-DF2": 1.1, "RPBE": 4.3}, "spread_in_decades": 1.8}, {"celsius": 300, "log10_per_second": {"r²SCAN+rVV10": 2.5, "HSE06-D3(BJ)": 1.8, "rev-vdW-DF2": 3.2, "RPBE": 5.9}, "spread_in_decades": 1.4}, {"celsius": 400, "log10_per_second": {"r²SCAN+rVV10": 4.1, "HSE06-D3(BJ)": 3.5, "rev-vdW-DF2": 4.7, "RPBE": 7.0}, "spread_in_decades": 1.2}]}, {"of": "Backwards from the path's end over the saddle. The molecule can desorb instead, so this doesn't rank gases by how readily they react.", "rates": [{"celsius": 100, "log10_per_second": {"r²SCAN+rVV10": null, "HSE06-D3(BJ)": 12.0, "rev-vdW-DF2": null, "RPBE": null}}]}]}, "notes": ["HSE06-D3(BJ)'s exact exchange is on VASP's coarser grid (PRECFOCK = Fast). "], "states": {"about": "All of these are r²SCAN+rVV10's, unless a key names another method. An atom's number is its place in the cell, and a bonded neighbour is any atom within about 1.3 times the sum of the covalent radii, which at a saddle can be a mere contact. Energies count from the surface before the step, with any arriving gas far away. An imaginary wavenumber is from DFT's curvature along a direction that the optimiser's model gave, so its size is roughly a lower limit. Stiff vibrations are the harmonic ones above 1300 cm⁻¹, of the atoms around the reacting bonds alone. A slab's gap and edges are those of the whole thin slab at its k-points, surface states and underside included, so they aren't the material's own. Where a molecule has no bound empty level, its LUMO is a state of its box. The dipole is the whole cell's, and is positive where its positive end is on top. Bader's charges are from VASP's smooth valence density, in basins that critic2 found, and in tests lay up to 0.23 e from those of our DFT code (about 6% of Si's, and 10% of H's). ", "in_order": [{"state": "the surface before the step", "is": "a minimum", "lengths_Å": {"O94–H95": 0.96}, "stiff_vibrations_per_cm": [3770, 3812], "bonded_neighbours_Å": {"O94": "H95 0.96, Zn62 1.96, Zn73 2.00", "H95": "O94 0.96"}, "bader_charges_e": {"O94": -1.27, "H95": 0.61}, "gap_eV": {"r²SCAN+rVV10": 1.87, "HSE06-D3(BJ)": 3.01}, "band_edges_from_the_vacuum_eV": {"r²SCAN+rVV10": {"highest_filled": -5.86, "lowest_empty": -3.99}, "HSE06-D3(BJ)": {"highest_filled": -6.69, "lowest_empty": -3.68}}, "dipole_e_Å": -0.34}, {"state": "the arriving gas", "is": "a molecule of ZrCl₄", "lengths_Å": {"Zr106–Cl107": 2.32}, "bonded_neighbours_Å": {"Zr106": "Cl109 2.32, Cl108 2.32, Cl107 2.32, Cl110 2.32", "Cl107": "Zr106 2.32"}, "bader_charges_e": {"Zr106": 2.34, "Cl107": -0.58}, "homo_lumo_gap_eV": {"r²SCAN+rVV10": 5.3, "HSE06-D3(BJ)": 6.2}}, {"state": "the adsorbed complex", "is": "a minimum off the path, the lowest that was found with the gas whole, which may lie at another site", "energy_eV": -2.96, "lengths_Å": {"Zr106–Cl107": 2.41, "Zr106–O61": 2.0, "Zr106–O97": 2.22}, "stiff_vibrations_per_cm": [1310, 3115, 3789], "bonded_neighbours_Å": {"O61": "Zn75 1.91, Zn60 1.97, Zr106 2.00", "O97": "H98 0.97, Ga83 1.86, Zr106 2.22", "Zr106": "O61 2.00, O97 2.22, Cl107 2.41, Cl110 2.44, Cl109 2.52, Cl108 2.59", "Cl107": "Zr106 2.41"}, "bader_charges_e": {"O61": -1.26, "O97": -1.34, "Zr106": 2.52, "Cl107": -0.65, "sum over the atoms from the gas": -0.21}, "gap_eV": {"r²SCAN+rVV10": 2.15, "HSE06-D3(BJ)": 3.1}, "dipole_e_Å": -1.26, "other_bonds_since_the_reactants": "O61–Zr106, O97–Zr106 and H99–O100 formed, and O61–H99 and Zn75–O100 parted"}, {"state": "the path's start", "is": "a minimum", "energy_eV": -2.43, "lengths_Å": {"H95–Cl107": 2.86, "Zr106–O94": 2.23, "O94–H95": 0.99, "Zr106–Cl107": 2.37}, "other_bonds_since_the_reactants": "Ga58–O67, Zn73–Cl110 and O100–Zr106 formed, and O67–Zn73 and Zn75–O100 parted"}, {"state": "the saddle", "is": "a saddle", "energy_eV": -1.6, "lengths_Å": {"H95–Cl107": 1.5, "Zr106–O94": 2.01, "O94–H95": 1.26, "Zr106–Cl107": 3.39}, "angles_deg": {"O94–H95–Cl107": 165, "Zr106–Cl107–H95": 43, "H95–O94–Zr106": 98, "Cl107–Zr106–O94": 54}, "imaginary_wavenumber_per_cm": 266, "stiff_vibrations_per_cm": [3704], "bonded_neighbours_Å": {"O94": "H95 1.26, Zn62 2.01, Zn73 2.09, Zr106 2.01", "H95": "O94 1.26, Cl107 1.50", "Zr106": "O94 2.01, O100 2.09, Cl109 2.33, Cl108 2.38, Cl110 2.66", "Cl107": "H95 1.50"}, "bader_charges_e": {"O94": -1.26, "H95": 0.51, "Zr106": 2.5, "Cl107": -0.61}, "gap_eV": {"r²SCAN+rVV10": 2.21, "HSE06-D3(BJ)": 3.33}, "dipole_e_Å": -1.1, "other_bonds_since_the_reactants": "Ga58–O67, Zn73–Cl110 and O100–Zr106 formed, and Ga51–O68, O67–Zn73 and Zn75–O100 parted"}, {"state": "the path's end", "is": "a minimum", "energy_eV": -1.66, "lengths_Å": {"H95–Cl107": 1.32, "Zr106–O94": 1.95, "O94–H95": 1.74, "Zr106–Cl107": 3.8}, "stiff_vibrations_per_cm": [2344, 3725], "bonded_neighbours_Å": {"O94": "Zr106 1.95, Zn62 2.00, Zn73 2.07", "H95": "Cl107 1.32", "Zr106": "O94 1.95, O100 2.11, Cl109 2.34, Cl108 2.40, Cl110 2.63", "Cl107": "H95 1.32"}, "bader_charges_e": {"O94": -1.24, "H95": 0.39, "Zr106": 2.48, "Cl107": -0.42}, "gap_eV": {"r²SCAN+rVV10": 2.2, "HSE06-D3(BJ)": 3.33}, "dipole_e_Å": -0.99, "other_bonds_since_the_reactants": "Ga58–O67, Zn73–Cl110 and O100–Zr106 formed, and Ga51–O68, O67–Zn73 and Zn75–O100 parted"}, {"state": "the surface after the step", "is": "a minimum", "lengths_Å": {"Zr106–O94": 1.91}, "stiff_vibrations_per_cm": [3757], "bonded_neighbours_Å": {"O94": "Zr106 1.91, Zn62 1.97, Zn73 2.03", "Zr106": "O94 1.91, O100 2.12, Cl109 2.35, Cl108 2.41, Cl110 2.65"}, "bader_charges_e": {"O94": -1.22, "Zr106": 2.48}, "gap_eV": {"r²SCAN+rVV10": 2.21, "HSE06-D3(BJ)": 3.34}, "band_edges_from_the_vacuum_eV": {"r²SCAN+rVV10": {"highest_filled": -7.1, "lowest_empty": -4.89}, "HSE06-D3(BJ)": {"highest_filled": -7.9, "lowest_empty": -4.57}}, "dipole_e_Å": -0.93, "other_bonds_since_the_reactants": "Ga58–O67, Zn73–Cl110 and O100–Zr106 formed, and Ga51–O68, O67–Zn73 and Zn75–O100 parted"}, {"state": "the leaving gas", "is": "a molecule of HCl", "lengths_Å": {"H95–Cl107": 1.28}, "stiff_vibrations_per_cm": [2972], "bonded_neighbours_Å": {"H95": "Cl107 1.28", "Cl107": "H95 1.28"}, "bader_charges_e": {"H95": 0.29, "Cl107": -0.29}, "homo_lumo_gap_eV": {"r²SCAN+rVV10": 7.8, "HSE06-D3(BJ)": 8.31}}]}, "structures": {"about": "Positions in Å of the reacting groups and the atoms that hold them, with the vacuum along +z. The slab is periodic in its plane, so two bonded atoms may be printed a cell apart. The minima and saddles are r²SCAN+rVV10's.", "the path's start": "Zn62 9.59 11.12 15.67; Zn73 10.70 8.58 16.65; O94 9.64 10.19 17.42; H95 8.72 9.88 17.64; O100 12.17 11.90 17.56; Zr106 10.77 11.16 19.08; Cl107 9.23 10.00 20.46; Cl108 9.59 13.22 18.74; Cl109 12.37 11.67 20.74; Cl110 12.21 9.01 18.41", "the saddle": "Zn62 9.40 11.06 15.58; Zn73 10.58 8.65 16.68; O94 9.57 10.32 17.44; H95 8.49 10.30 18.07; O100 12.37 12.34 17.97; Zr106 10.65 11.43 18.72; Cl107 7.41 10.49 19.10; Cl108 9.59 13.57 18.63; Cl109 10.78 10.97 21.00; Cl110 12.22 9.34 18.24", "the path's end": "Zn62 9.37 11.07 15.64; Zn73 10.55 8.68 16.71; O94 9.60 10.35 17.49; H95 8.06 10.51 18.29; O100 12.48 12.33 17.96; Zr106 10.74 11.38 18.69; Cl107 7.01 10.78 19.04; Cl108 9.67 13.53 18.67; Cl109 10.54 10.79 20.94; Cl110 12.29 9.29 18.25"}, "notes_on_the_results": {"doubts": ["The path's start lies 0.53 eV above the adsorbed complex. No path up to it was converged, so a higher saddle may lie there. Or a much easier way may start from that complex.", "By the adsorbed complex, O61–H99 parted too. The equation doesn't show that, and the energies include it.", "By the saddle, Ga51–O68 parted too. The equation doesn't show that, and the energies include it."]}, "run_times": ["search for the step's paths with the learned potential PET-MAD and D3(BJ) (110 atoms): 4,270 s on 16 vCPUs (AMD EPYC).", "first guesses at the step's saddles with the learned potential PET-MAD and D3(BJ) (110 atoms): 454 s on 16 vCPUs (AMD EPYC).", "searches for saddles and their ends with a learned potential, and not DFT, 3 runs (110 atoms): 25 to 233 s each on one shared H100.", "turning groups about their bonds, with no energies: 2 s on 4 vCPUs (AMD EPYC).", "relaxations with a learned potential, and not DFT, 2 runs (108 to 110 atoms): 35 to 39 s each on one shared H100.", "checks of the proposed structures with the learned potential PET-MAD and D3(BJ), 2 runs (110 atoms): 50 to 352 s each on 8 vCPUs (AMD EPYC).", "r²SCAN+rVV10 relaxation in VASP, with the learned potential PET-MAD choosing the steps, 11 runs (105 to 110 atoms): 822 to 2,843 s each on 32 vCPUs (AMD EPYC, Intel Xeon).", "r²SCAN+rVV10 single point in VASP, after a rough start in RPBE, 14 runs (105 to 110 atoms): 551 to 1,053 s each on 32 vCPUs (AMD EPYC, Intel Xeon).", "r²SCAN+rVV10 relaxation of a molecule in VASP, with the learned potential PET-MAD choosing the steps, 2 runs (2 to 5 atoms): 50 to 318 s each on 8 vCPUs (Intel Xeon).", "r²SCAN+rVV10 single point of a molecule in VASP, after a rough start in RPBE, 2 runs (2 to 5 atoms): 118 to 165 s each on 8 vCPUs (AMD EPYC).", "r²SCAN+rVV10 search for saddles and their ends in VASP, with the learned potential PET-MAD choosing the steps (110 atoms): 32,728 s on 32 vCPUs (Intel Xeon).", "search for the lowest product with the learned potential PET-MAD and D3(BJ) (110 atoms): 571 s on 16 vCPUs (Intel Xeon).", "relaxations with the learned potential PET-MAD and D3(BJ) (108 atoms): 249 s on 16 vCPUs (AMD EPYC).", "rev-vdW-DF2 single point in VASP, after a rough start in RPBE, 6 runs (105 to 110 atoms): 678 to 933 s each on 16 vCPUs (AMD EPYC, Intel Xeon).", "RPBE single point in VASP, after a rough start in RPBE, 6 runs (105 to 110 atoms): 427 to 589 s each on 16 vCPUs (AMD EPYC).", "HSE06-D3(BJ) single point in VASP, after a rough start in RPBE, 6 runs (105 to 110 atoms): 1,040 to 2,904 s each on 32 vCPUs (AMD EPYC, Intel Xeon).", "rev-vdW-DF2 single point of a molecule in VASP, after a rough start in RPBE, 2 runs (2 to 5 atoms): 30 to 103 s each on 8 vCPUs (AMD EPYC, Intel Xeon).", "RPBE single point of a molecule in VASP, after a rough start in RPBE, 2 runs (2 to 5 atoms): 13 to 34 s each on 8 vCPUs (AMD EPYC, Intel Xeon).", "HSE06-D3(BJ) single point of a molecule in VASP, after a rough start in RPBE, 2 runs (2 to 5 atoms): 26 to 48 s each on 8 vCPUs (AMD EPYC).", "r²SCAN+rVV10 force constants by finite differences in VASP, 5 runs (105 to 110 atoms): 8,519 to 12,014 s each on 32 vCPUs (AMD EPYC, Intel Xeon).", "r²SCAN+rVV10 force constants by finite differences in VASP, 2 runs (2 to 5 atoms): 195 to 1,954 s each on 8 vCPUs (AMD EPYC, Intel Xeon)."]}